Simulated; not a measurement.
{"formula": "NaNO2", "space_group": "Imm2", "property": "the optical frequencies, with the atoms that move in each", "method": {"name": "lattice dynamics at Γ, starting from the crystal as relaxed in optB86b-vdW", "program": "VASP 6.6.1", "run_in": "optB86b-vdW", "as_run": ["VASP calculated the vibrations at Γ from displacements in optB86b-vdW, for the relaxed crystal."], "in_general": "The harmonic frequencies at the zone centre of the primitive cell are calculated in the ground state's own method and magnetic order, for a metal or an insulator. They leave out the longitudinal shift, anharmonicity and the rest of the zone, so they can't show that a crystal is stable. Against 15 or more crystals' measurements, r²SCAN's and HSE06's highest frequency was typically 2 or 3% off, more if soft. Our DFT code gives the force constants, or VASP the forces on displaced atoms, from which our own scripts take them. The scripts impose the crystal's symmetry and the acoustic sum rule, and find the modes."}, "notes": ["VASP calculated the vibrations at Γ from displacements in optB86b-vdW, for the relaxed crystal."], "values": {"lowest_optical_vibration_at_Γ_in_cm⁻¹": 139, "highest_vibration_at_Γ_without_the_longitudinal_shift_in_cm⁻¹": 1309}, "structure": {"cell": {"a": 3.504, "b": 5.436, "c": 5.539}, "sites": [["Na", "2a", 0, 0, 0], ["N", "2a", 0, 0, 0.463], ["O", "4d", 0, 0.1959, 0.5874]], "relaxed_in": "optB86b-vdW", "starting_structure": "a measured one from the Crystallography Open Database"}, "notes_on_the_results": {"notes": ["Optical vibrations at Γ in cm⁻¹, each with the element that has the largest share of its kinetic energy: 139 (100% O), 160 (65% O), 162 (60% Na), 210 (53% O), 213 (67% Na), 247 (47% N), 812 (82% O), 1190 (64% N), 1309 (53% N). In a polar crystal these are the transverse frequencies.", "Each element's frequency in cm⁻¹, if one of its atoms moved in every primitive cell, all in step, with the other atoms held, as a root mean square over sites and directions: Na 160, N 810 and O 572. That leaves out the forces between an atom and its own copies, the nearest 3.5 Å away, so an atom that moved alone could be far faster. The root mean square of all the frequencies at Γ, with the three acoustic ones as zero, is 578 cm⁻¹."]}, "run_times": {"this_calculation": ["VASP, optB86b-vdW forces in one displaced cell for Γ phonons, 10 runs (4 atoms, 288 k-points): 24 to 58 s each on 16 vCPUs, summing to 6.4 min."]}}